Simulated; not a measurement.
{"formula": "Eu2ZnVO2Se2", "space_group": "P3m1", "property": "magnetic ground state among collinear orders", "method": {"name": "r²SCAN", "program": "dft", "known_error": "On metals of V to Ni other than oxides and halides in our tests, it told rightly whether a magnet has a net moment or is an antiferromagnet in 82 of 96, made strong magnets' net moments 14% too large on average, and gave moments to 13 of 22 that have no magnetic order. Its competing phases and elements may have used any of our builds. Put on one zero, their energies agreed within 0.13 meV per atom in nine of ten, but about one magnetic run in fifty ended in another state."}, "notes": ["The moments are spins alone, and a site's is that within a sphere whose radius is about 0.4 of its atom's shortest bond.", "A label such as Eu1 counts that element's sites, in the structure's order.", "r²SCAN can make the volume of a compound of divalent Eu 5% too small.", "Plain r²SCAN's moments in the antiferromagnetic metals that we tested were about right where the measured ones are large, but 1 to 2 μB too high where those are about 2 μB or less. Plain r²SCAN also gives moments, small or large, to many metals that have no magnetic order."], "caution": "Some of these results are doubtful; see the notes after them.", "structure": {"cell": {"a": 3.937, "c": 11.929}, "sites": [["Eu", "1a", 0, 0, 0], ["Eu", "1b", "1/3", "2/3", 0.5018], ["Zn", "1c", "2/3", "1/3", 0.2247], ["V", "1c", "2/3", "1/3", 0.7192], ["O", "1c", "2/3", "1/3", 0.0665], ["O", "1c", "2/3", "1/3", 0.559], ["Se", "1a", 0, 0, 0.3078], ["Se", "1b", "1/3", "2/3", 0.819]], "relaxed_in": "r²SCAN", "starting_structure": "a calculated one from the Open Quantum Materials Database"}, "values": {"magnetic_order": "antiferromagnetic", "kind_of_order_is_decided_in_this_method": false, "net_moment_μB_per_formula_unit": 0.0, "site_moments_μB": {"Eu1": [6.58, -6.58], "Eu2": [6.6, -6.6], "V": [1.86, -1.86], "O1": [0.06, -0.06], "O2": [0.06, -0.06]}, "list_of_orders": [{"order": "the ground state's order (spins opposed in all of the Eu1–Eu2 pairs at 6.31 Å, none at 6.38 Å and none of the Eu2–V pairs at 3.44 Å)", "energy_meV_per_magnetic_atom": -2.7}, {"order": "spins opposed in all of the Eu1–Eu2 pairs at 6.31 Å, all at 6.38 Å and none of the Eu2–V pairs at 3.44 Å", "energy_meV_per_magnetic_atom": -1.9}, {"order": "parallel spins", "energy_meV_per_magnetic_atom": 0}, {"order": "Eu opposed to V (spins opposed in none of the Eu1–Eu2 pairs at 6.31 Å, none at 6.38 Å and all of the Eu2–V pairs at 3.44 Å)", "energy_meV_per_magnetic_atom": 13.8}]}, "ground_state": {"method": "r²SCAN", "program": "dft", "energy_above_hull_meV_per_atom": 238}, "notes_on_the_results": {"notes": ["By their coarse meshes of k-points, the list's energies can be several meV off.", "The magnetic order is undecided, since the lowest states are too close to rank with confidence. One of them has a net moment of 3.1 μB per formula unit, and the values are for another. V spins are parallel out to 11.81 Å, and opposed in all of the V–V pairs at 11.93 Å and in all at 12.56 Å. Eu spins are parallel out to 3.94 Å, and opposed in all of the Eu1–Eu2 pairs at 6.36 Å and in none at 6.40 Å. The spins form (001) layers 2.6 to 6.0 Å apart, three up and three down.", "This is the lowest state found from 17 collinear starts. The list's distances and energies, per Eu or V atom, are from rougher runs with fewer k-points, on the structure relaxed from parallel spins. With the two compared states relaxed and with the full k-points, this state lies 7.8 meV per Eu or V atom below parallel spins. The list leaves out further states, from +1.0 up.", "The V ions lie on a symmetry axis and, by a rough count from the net moment, may have their d level partly filled, and no run started from a Jahn–Teller distortion that alternates from ion to ion. So r²SCAN could have missed a gap that needs such a distortion, or an order of the orbitals or charges.", "r²SCAN puts europium's filled 4f states too high, which often closes a gap. In that functional the crystal's electrons nearly fill whole bands, so the real one may well be a semiconductor."]}}